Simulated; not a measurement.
{"title": "HF breaking the Ge–Ge back bond of (*Ge)₂(*GeH)GeF, with H₂O as the proton's relay, on Ge(100)-(2×1), with one H on each dimer atom", "sort": "cleavage of a back bond", "process": "chemical etching, by neutral molecules or atoms in a vacuum, with no ions, light or solvent", "equation": "(*Ge)₂(*GeH)GeF + HF(g) + H₂O(g) → (*Ge)(*GeH)GeF₂ + *GeH + H₂O(g)", "notation": "A star marks an atom that is bound to the rest of the solid, a dot a dangling bond, and (g) one molecule or atom in the gas.", "surface": "Ge(100)-(2×1), with one H on each dimer atom. On the reacting Ge atom, F took the place of H.", "molecules": ["HF, hydrogen fluoride", "H₂O, water"], "series": [{"series": "A molecule breaks one of a surface atom's bonds (the etchant: HF; the surface: Ge(100)-(2×1), with one H on each dimer atom; the site: 1; the bond: to *Ge (a back bond); the atom's end groups: F; the atom's bonds to the solid: 3)", "what_changes": "the proton's relay", "here": "H₂O"}, {"series": "A molecule breaks one of a surface atom's bonds (the etchant: HF; the proton's relay: H₂O; the surface: Ge(100)-(2×1), with one H on each dimer atom; the site: 1; the atom's end groups: F; the atom's bonds to the solid: 3; the kind of bond: one to the solid)", "what_changes": "the bond", "here": "to *Ge (a back bond)"}, {"series": "A molecule breaks one of a surface atom's bonds (the etchant: HF; the proton's relay: H₂O; the surface: Ge(100)-(2×1), with one H on each dimer atom; the site: 1; the bond: to *Ge (a back bond); the atom's bonds to the solid: 3)", "what_changes": "the atom's end groups", "here": "F"}, {"series": "A molecule breaks one of a surface atom's bonds (the etchant: HF; the proton's relay: H₂O; the atom's end groups: F; the atom's bonds to the solid: 3; the kind of bond: one to the solid)", "what_changes": "the surface and its site, and where an atom has unlike bonds the one that breaks", "here": "Ge(100)-(2×1), with one H on each dimer atom; site 1; (*Ge)₂(*GeH)GeF; bond to *Ge (a back bond)"}, {"series": "A molecule breaks one of a surface atom's bonds (the etchant: HF; the proton's relay: H₂O; the surface: Ge(100)-(2×1), with one H on each dimer atom; the site: 1; the atom's end groups at first: F; the kind of bond: one to the solid; the earlier steps' gas: HF)", "what_changes": "the number of earlier steps on that atom, and where an atom has unlike bonds the one that breaks", "here": "0, (*Ge)₂(*GeH)GeF, bond to *Ge (a back bond)"}], "method": {"slab": "The slab was cut from the bulk crystal, with 7 atomic layers and an H-capped back. The lowest 2 layers and their H are held. For this record DFT relaxed all but the 32 held atoms of the slab's 80 (Ge₅₆H₂₃F), in a periodic cell of 11.31 by 11.31 Å at 90° (1.28 nm²) that is 27.5 Å high. The cell's sides and the held atoms' places were set beforehand, with our DFT code, another plane-wave PAW code.", "dft": "Plane-wave PAW DFT in VASP 6.6.1, with a cutoff of 500 eV, a 2×2 mesh of k-points shifted from Γ by 0.5 and 0.5 of a step, Gaussian smearing of 0.01 eV and a dipole correction. Each gas is one molecule in a box, at the same cutoff. The PAW datasets are VASP's F_GW_new, Ge_GW, Ge_d, H_GW and O_GW_new, whose projectors are applied in real space on slabs. Of an element's two, the one with the d shell as valence is for its atoms in the bonds that the search named, those that leave, those bound to N, O or F before the step, and a gas's. Structures were converged on r²SCAN+rVV10's own forces, to 0.03 eV/Å unless a doubt says otherwise, by our optimiser, in which a learned potential only chooses the next point. Each energy is then a single point from a fresh start, with its total moment held at a whole number. Where a closed shell on a slab had orbitals that polarise easily, or a narrow gap, a start with opposed moments was tried too, and a triplet if that won, if the gap was narrow or, in r²SCAN+rVV10, if one atom had filled and empty levels close together. A molecule with a small gap was tried at other total moments. Other methods began from r²SCAN+rVV10's moments, and on a slab kept an open shell's total. The lowest state is given, and that search can miss a lower one. The values in HSE06-D3(BJ), rev-vdW-DF2 and RPBE are such single points on r²SCAN+rVV10's structures, and not those methods' own minima or saddles. RPBE has no dispersion term, so can put a state that dispersion binds, as it does a large adsorbed molecule, far too high. Short launches in RPBE start each run, seed its spins, and print the charges of r²SCAN+rVV10's orbitals, which they then hold still. Their energies and forces, of which VASP can warn, aren't used. HSE06's exact exchange is on VASP's coarser grid (PRECFOCK = Fast), which by an estimate puts about 1% of such cases off by 0.02 to 0.05 eV, or over 10% of a small value.", "search": "Paths were searched with the potential PET-MAD (PET-MAD-S 1.6, learned from r²SCAN without spin), with D3(BJ) added. From 2 choices of reacting atoms it relaxed 176 poses with the bonds half made, tried to climb from 26 of them to saddles, and drove the bonds from 16 other starts, and found 34 paths, repeats included. 5 of the lowest paths were then tried in DFT. The record gives one that runs downhill from the gas if there is one, and otherwise the lowest, preferring those without side reactions. Each saddle has a negative curvature in DFT, and was followed down on both sides. A lower path, or another reaction altogether, may exist. Any barrier between the gas and the path's start wasn't searched for in DFT. Beside those counts, a second search from 35 new starts, with another learned potential, offered DFT two further paths. The lowest product was also sought by a second search, from new starts.", "clusters": "A value “on a cluster” is the slab's in HSE06-D3(BJ), plus the named method's less HSE06-D3(BJ)'s on H18F2Ge9O, which is cut from each structure around the reacting atoms, with H on its 12 cut bonds. A gas is its own cluster. Those runs are PySCF's, all-electron and scalar-relativistic (X2C), with density fitting and no counterpoise correction. The functionals are in x2c-TZVPPall with added diffuse functions, and the VV10 and rVV10 terms are evaluated on densities that were converged without them. Whatever the cluster leaves out, such as most of a molecule's binding by dispersion, stays the hybrid's. As a test of the cut, the change from r²SCAN+rVV10 to HSE06-D3(BJ) in the barrier differs by 0.01 eV between cluster and slab, or 0% of that value. In six steps of deposition, ωB97M-V's values on a cluster lay a mean 0.07 eV (6%) from its values on the whole slab in our DFT code, mostly binding more, and 0.19 eV (25%) for one adsorption.", "zero_point_terms": "They are harmonic, from the vibrations of 15 atoms at and around the reacting bonds, with all the others held. DFT's are from central differences of 0.03 Å, which soften the turning of an X–H, so that a free H₂'s or HF's reads up to about 200i cm⁻¹. "}, "known_errors": ["Where 17 saddles from the same search were set against experiments, mostly for small molecules on silicon and metals, r²SCAN+rVV10's energy from the gas was off by 0.38 eV on average (70% of their mean size), and too low in 16. Against seven measured activation energies of eliminations from silanes, halodisilanes and germanes in the gas, r²SCAN+rVV10 with zero-point terms was off by 0.18 eV on average (8%), and missed our mark on the changes between like reactions (0.28 eV off, or about 100% of their mean size). On those molecules ωB97M-V (7%) and CCSD(T) (5%) met our marks. The highest step of one atom's removal didn't predict the measured activation energies of eight whole etches of Si and SiO₂, and missed our mark. Three of those, all by halogens or their atoms, had a stage for which no path to a stable product was found, and the other five were off by 0.8 eV on average (about 80%). These checks, and any counts of repeated searches, are from calculations in our DFT code, another code. The quickest 26 of 28 steps that were searched afresh in both codes had the same sort of outcome, though in one a search found only a part of the path. Their r²SCAN+rVV10 barriers and other energies differed by a mean 0.018 eV (under 2%), and by at most 0.05 eV but for two reaction energies (0.13 and 0.28 eV), whose searches probably found different products. The other 2 weren't compared.", "In a random 44 steps with a whole barrier, a harder search from another seed moved that by a mean 0.04 eV (3%), and lowered no highest saddle by over 0.05 eV, but in two it found only a barrier 0.3 or 0.5 eV (5 or 48%) higher. Of eight with a partial or stray path, it lowered one by 1.05 eV (75% of those barriers' mean). Of 11 with no barrier, it gave a saddle in one. ", "Energies are electronic ones, extrapolated to no smearing, with no zero-point, thermal or entropy terms and no spin–orbit coupling. They hold for this slab and coverage, and the slab's size wasn't varied for this case."], "reacting_bonds": {"mechanism_searched": "The reacting Ge atom gains F, and the Ge atom from which it parts gains H. The proton goes by way of H₂O, which takes it and gives up one of its own.", "site_and_mechanism": "by a relay", "bonds_to_form": ["Ge49–F81", "O83–H82", "Ge42–H84"], "bonds_to_break": ["F81–H82", "O83–H84", "Ge49–Ge42"]}, "outcome": "One saddle was found on the path.", "values": [{"quantity": "barrier", "definition": "The energy of the saddle less that of the adsorbed complex. The path itself starts 0.12 eV above the latter, and no barrier between those two was calculated.", "eV": {"r²SCAN+rVV10": 1.64, "HSE06-D3(BJ)": 1.85, "rev-vdW-DF2": 1.56, "RPBE": 1.66, "ωB97M-V on a cluster": 1.91}, "agreement": "The slab's 3 methods with dispersion span 0.29 eV, or 18% of r²SCAN+rVV10's value.", "zero_point_term_to_add_eV": {"r²SCAN+rVV10": -0.15}}, {"quantity": "saddle's energy from the gas", "definition": "The energy of the saddle less that of the reactants apart. It's negative where the saddle lies below the gas's level.", "eV": {"r²SCAN+rVV10": 0.52, "HSE06-D3(BJ)": 0.87, "rev-vdW-DF2": 0.55, "RPBE": 1.41, "ωB97M-V on a cluster": 0.93}, "agreement": "The slab's 3 methods with dispersion agree on the sign, and span 0.35 eV, or 67% of r²SCAN+rVV10's value. RPBE, without dispersion, has the same sign as r²SCAN+rVV10.", "zero_point_term_to_add_eV": {"r²SCAN+rVV10": 0.03}}, {"quantity": "reverse barrier", "definition": "The energy of the saddle less that of the path's end.", "eV": {"r²SCAN+rVV10": 1.01, "HSE06-D3(BJ)": 1.09, "rev-vdW-DF2": 0.9, "RPBE": 1.04, "ωB97M-V on a cluster": 1.3}, "agreement": "The slab's 3 methods with dispersion span 0.19 eV, or 19% of r²SCAN+rVV10's value.", "zero_point_term_to_add_eV": {"r²SCAN+rVV10": -0.04}}, {"quantity": "adsorption energy", "definition": "The energy of the adsorbed complex less that of the reactants apart. It's negative where the gas binds, before it reacts. Only places near the reacting sites were searched.", "eV": {"r²SCAN+rVV10": -1.12, "HSE06-D3(BJ)": -0.97, "rev-vdW-DF2": -1.02, "RPBE": -0.24, "ωB97M-V on a cluster": -0.97}, "agreement": "The slab's 3 methods with dispersion agree on the sign, and span 0.15 eV, or 13% of r²SCAN+rVV10's value. RPBE, without dispersion, has the same sign as r²SCAN+rVV10.", "zero_point_term_to_add_eV": {"r²SCAN+rVV10": 0.18}}, {"quantity": "reaction energy", "definition": "The energy of the products apart less that of the reactants apart. It's negative where the step releases energy. The surface after was relaxed from this path's end, and may not be in its lowest form.", "eV": {"r²SCAN+rVV10": 0.0, "HSE06-D3(BJ)": 0.21, "rev-vdW-DF2": 0.08, "RPBE": 0.41, "ωB97M-V on a cluster": 0.08}, "agreement": "The slab's 3 methods with dispersion span 0.21 eV.", "zero_point_term_to_add_eV": {"r²SCAN+rVV10": 0.0}}, {"quantity": "reaction energy before anything leaves", "definition": "The energy of the path's end less that of the reactants apart.", "eV": {"r²SCAN+rVV10": -0.49, "HSE06-D3(BJ)": -0.22, "rev-vdW-DF2": -0.36, "RPBE": 0.37, "ωB97M-V on a cluster": -0.37}, "agreement": "The slab's 3 methods with dispersion agree on the sign, and span 0.27 eV, or 55% of r²SCAN+rVV10's value. RPBE, without dispersion, has the opposite sign to r²SCAN+rVV10.", "zero_point_term_to_add_eV": {"r²SCAN+rVV10": 0.07}}, {"quantity": "desorption energy of what leaves", "definition": "The energy of the products apart less that of the path's end. It includes the surface's relaxation afterwards, and no barrier to it was searched for.", "eV": {"r²SCAN+rVV10": 0.49, "HSE06-D3(BJ)": 0.43, "rev-vdW-DF2": 0.44, "RPBE": 0.04, "ωB97M-V on a cluster": 0.45}, "agreement": "The slab's 3 methods with dispersion agree on the sign, and span 0.06 eV, or 12% of r²SCAN+rVV10's value. RPBE, without dispersion, has the same sign as r²SCAN+rVV10.", "zero_point_term_to_add_eV": {"r²SCAN+rVV10": -0.07}}], "rate_constants": {"about": "log₁₀ of rates in s⁻¹ over one saddle at one site, by harmonic transition-state theory. Each takes its method's energies, and r²SCAN+rVV10's quantum vibrations of the atoms that the zero-point terms cover, with those under 50 cm⁻¹ raised to that. The spread is that of the methods with dispersion. It isn't the whole error, since tunnelling, other paths, anharmonic motion and the other atoms' entropy are left out. None is given where a barrier is too low for the theory, or from a molecule that the method binds by under 3kT. They haven't been checked against measurements, and aren't rates of growth or etching.", "tables": [{"of": "From the adsorbed complex over the saddle. The molecule can desorb instead, so this doesn't rank gases by how readily they react.", "rates": [{"celsius": 25, "log10_per_second": {"r²SCAN+rVV10": -12.8, "HSE06-D3(BJ)": -16.3, "rev-vdW-DF2": -11.5, "RPBE": null, "ωB97M-V on a cluster": -17.3}, "spread_in_decades": 5.8}, {"celsius": 250, "log10_per_second": {"r²SCAN+rVV10": -1.9, "HSE06-D3(BJ)": -3.8, "rev-vdW-DF2": -1.1, "RPBE": null, "ωB97M-V on a cluster": -4.4}, "spread_in_decades": 3.3}, {"celsius": 600, "log10_per_second": {"r²SCAN+rVV10": 4.0, "HSE06-D3(BJ)": 2.8, "rev-vdW-DF2": 4.4, "RPBE": null, "ωB97M-V on a cluster": 2.4}, "spread_in_decades": 2.0}]}, {"of": "Backwards from the path's end over the saddle. The molecule can desorb instead, so this doesn't rank gases by how readily they react.", "rates": [{"celsius": 25, "log10_per_second": {"r²SCAN+rVV10": -4.2, "HSE06-D3(BJ)": -5.6, "rev-vdW-DF2": -2.4, "RPBE": null, "ωB97M-V on a cluster": -9.2}, "spread_in_decades": 6.8}, {"celsius": 250, "log10_per_second": {"r²SCAN+rVV10": 2.7, "HSE06-D3(BJ)": 2.0, "rev-vdW-DF2": 3.8, "RPBE": null, "ωB97M-V on a cluster": -0.1}, "spread_in_decades": 3.9}, {"celsius": 600, "log10_per_second": {"r²SCAN+rVV10": 6.4, "HSE06-D3(BJ)": 5.9, "rev-vdW-DF2": 7.0, "RPBE": null, "ωB97M-V on a cluster": 4.7}, "spread_in_decades": 2.3}]}]}, "notes": ["A separate search over sites and conformers found no product of this equation alone that lies more than 0.05 eV below this path's."], "states": {"about": "All of these are r²SCAN+rVV10's, unless a key names another method. An atom's number is its place in the cell, and a bonded neighbour is any atom within about 1.3 times the sum of the covalent radii, which at a saddle can be a mere contact. Energies count from the surface before the step, with any arriving gas far away. An imaginary wavenumber is from DFT's curvature along a direction that the optimiser's model gave, so its size is roughly a lower limit. Stiff vibrations are the harmonic ones above 1300 cm⁻¹, of the atoms around the reacting bonds alone. A slab's gap and edges are those of the whole thin slab at its k-points, surface states and underside included, so they aren't the material's own. Those points omit Γ, so they can overstate even the slab's gap, and serve only to compare states. Where a molecule has no bound empty level, its LUMO is a state of its box. The dipole is the whole cell's, and is positive where its positive end is on top. Bader's charges are left out where their basins were doubtful, and on a slab with covalent bonds between like atoms, where their signs can mislead. Hirshfeld's are on another scale, and are usually several times smaller. ", "in_order": [{"state": "the surface before the step", "is": "a minimum", "lengths_Å": {"Ge49–Ge42": 2.45}, "stiff_vibrations_per_cm": [2088, 2091], "bonded_neighbours_Å": {"Ge42": "Ge50 2.45, Ge49 2.45, Ge37 2.45, Ge34 2.48", "Ge49": "F80 1.77, Ge41 2.45, Ge42 2.45, Ge52 2.51"}, "hirshfeld_charges_e": {"Ge42": -0.01, "Ge49": 0.18}, "gap_eV": {"r²SCAN+rVV10": 1.39, "HSE06-D3(BJ)": 1.75}, "band_edges_from_the_vacuum_eV": {"r²SCAN+rVV10": {"highest_filled": -5.22, "lowest_empty": -3.83}, "HSE06-D3(BJ)": {"highest_filled": -5.42, "lowest_empty": -3.67}}, "dipole_e_Å": -0.24}, {"state": "the first arriving gas", "is": "a molecule of HF", "lengths_Å": {"F81–H82": 0.92}, "stiff_vibrations_per_cm": [4055], "bonded_neighbours_Å": {"F81": "H82 0.92", "H82": "F81 0.92"}, "hirshfeld_charges_e": {"F81": -0.22, "H82": 0.22}, "homo_lumo_gap_eV": {"r²SCAN+rVV10": 9.72, "HSE06-D3(BJ)": 10.73}}, {"state": "the second arriving gas", "is": "a molecule of H₂O", "lengths_Å": {"O83–H84": 0.96}, "stiff_vibrations_per_cm": [1629, 3778, 3882], "bonded_neighbours_Å": {"O83": "H84 0.96, H85 0.96", "H84": "O83 0.96"}, "hirshfeld_charges_e": {"O83": -0.31, "H84": 0.15}, "homo_lumo_gap_eV": {"r²SCAN+rVV10": 7.19, "HSE06-D3(BJ)": 7.95}}, {"state": "the adsorbed complex", "is": "a minimum off the path, the lowest that was found with the gas whole, which may lie at another site", "energy_eV": -1.12, "lengths_Å": {"O83–H82": 1.48, "F81–H82": 0.99, "O83–H84": 0.98, "H84–F80": 1.72, "F81–Ge50": 2.85}, "stiff_vibrations_per_cm": [1648, 2088, 2108, 2763, 3477, 3730], "bonded_neighbours_Å": {"Ge50": "H73 1.54, Ge47 2.45, Ge42 2.45, Ge53 2.49", "F80": "Ge49 1.81", "F81": "H82 0.99", "H82": "F81 0.99", "O83": "H85 0.97, H84 0.98", "H84": "O83 0.98"}, "hirshfeld_charges_e": {"Ge50": 0.08, "F80": -0.22, "F81": -0.19, "H82": 0.11, "O83": -0.21, "H84": 0.12}, "gap_eV": {"r²SCAN+rVV10": 1.39, "HSE06-D3(BJ)": 1.75}, "dipole_e_Å": -0.16}, {"state": "the path's start", "is": "a minimum", "energy_eV": -1.0, "lengths_Å": {"Ge49–F81": 3.29, "O83–H82": 1.51, "Ge42–H84": 4.55, "F81–H82": 0.98, "O83–H84": 0.96, "Ge49–Ge42": 2.46}}, {"state": "the saddle", "is": "a saddle", "energy_eV": 0.52, "lengths_Å": {"Ge49–F81": 1.82, "O83–H82": 1.0, "Ge42–H84": 1.82, "F81–H82": 1.55, "O83–H84": 1.24, "Ge49–Ge42": 3.21}, "angles_deg": {"H82–F81–Ge49": 118, "Ge42–Ge49–F81": 84, "F81–H82–O83": 148, "H84–O83–H82": 95, "O83–H84–Ge42": 160, "Ge49–Ge42–H84": 63}, "imaginary_wavenumber_per_cm": 811, "stiff_vibrations_per_cm": [1382, 1558, 2072, 2090, 3162, 3537], "bonded_neighbours_Å": {"Ge42": "H84 1.82, Ge50 2.45, Ge37 2.46, Ge34 2.48", "Ge49": "F80 1.80, F81 1.82, Ge52 2.47, Ge41 2.51", "F81": "Ge49 1.82", "H82": "O83 1.00", "O83": "H85 0.98, H82 1.00, H84 1.24", "H84": "O83 1.24, Ge42 1.82"}, "hirshfeld_charges_e": {"Ge42": -0.05, "Ge49": 0.29, "F81": -0.2, "H82": 0.14, "O83": -0.13, "H84": 0.04}, "gap_eV": {"r²SCAN+rVV10": 1.35, "HSE06-D3(BJ)": 1.71}, "dipole_e_Å": -0.15}, {"state": "the path's end", "is": "a minimum", "energy_eV": -0.49, "lengths_Å": {"Ge49–F81": 1.78, "O83–H82": 0.97, "Ge42–H84": 1.54, "F81–H82": 1.82, "O83–H84": 2.82, "Ge49–Ge42": 3.6}, "stiff_vibrations_per_cm": [1629, 2026, 2087, 2104, 3620, 3821], "bonded_neighbours_Å": {"Ge42": "H84 1.54, Ge50 2.43, Ge37 2.43, Ge34 2.44", "Ge49": "F80 1.78, F81 1.78, Ge52 2.48, Ge41 2.51", "F81": "Ge49 1.78", "H82": "O83 0.97", "O83": "H85 0.96, H82 0.97", "H84": "Ge42 1.54"}, "hirshfeld_charges_e": {"Ge42": 0.06, "Ge49": 0.33, "F81": -0.21, "H82": 0.11, "O83": -0.27, "H84": -0.08}, "gap_eV": {"r²SCAN+rVV10": 1.4, "HSE06-D3(BJ)": 1.77}, "dipole_e_Å": -0.21}, {"state": "the surface after the step", "is": "a minimum", "lengths_Å": {"Ge49–F81": 1.75, "Ge42–H84": 1.54, "Ge49–Ge42": 3.6}, "stiff_vibrations_per_cm": [2049, 2092, 2104], "bonded_neighbours_Å": {"Ge42": "H84 1.54, Ge37 2.43, Ge50 2.43, Ge34 2.44", "Ge49": "F81 1.75, F80 1.78, Ge52 2.48, Ge41 2.51", "F81": "Ge49 1.75", "H84": "Ge42 1.54"}, "hirshfeld_charges_e": {"Ge42": 0.05, "Ge49": 0.33, "F81": -0.24, "H84": -0.08}, "gap_eV": {"r²SCAN+rVV10": 1.41, "HSE06-D3(BJ)": 1.78}, "band_edges_from_the_vacuum_eV": {"r²SCAN+rVV10": {"highest_filled": -5.47, "lowest_empty": -4.05}, "HSE06-D3(BJ)": {"highest_filled": -5.67, "lowest_empty": -3.89}}, "dipole_e_Å": -0.4}, {"state": "the leaving gas", "is": "a molecule of H₂O", "lengths_Å": {"O83–H82": 0.96}, "stiff_vibrations_per_cm": [1635, 3778, 3882], "bonded_neighbours_Å": {"H82": "O83 0.96", "O83": "H82 0.96, H85 0.96"}, "hirshfeld_charges_e": {"H82": 0.15, "O83": -0.31}, "homo_lumo_gap_eV": {"r²SCAN+rVV10": 7.19, "HSE06-D3(BJ)": 7.95}}]}, "structures": {"about": "Positions in Å of the reacting groups and the atoms that hold them, with the vacuum along +z. The minima and saddles are r²SCAN+rVV10's. The slab is periodic in its plane, so two bonded atoms may be printed a cell apart.", "the path's start": "Ge34 5.66 8.49 12.73; Ge37 8.48 5.65 12.50; Ge41 4.28 4.14 13.99; Ge42 7.17 7.03 14.06; Ge49 6.18 5.09 15.20; Ge50 9.06 7.96 15.31; Ge52 7.97 3.32 15.34; F80 5.55 5.53 16.83; F81 8.62 5.59 17.36; H82 8.03 6.11 17.94; O83 6.92 6.84 18.67; H84 6.94 7.79 18.53; H85 6.20 6.49 18.11", "the saddle": "Ge34 5.73 8.50 12.68; Ge37 8.39 5.63 12.55; Ge41 4.29 4.12 14.11; Ge42 7.05 6.98 14.11; Ge49 6.16 4.37 15.77; Ge50 8.99 7.96 15.24; Ge52 8.23 3.11 15.32; F80 5.57 3.06 16.85; F81 6.19 5.49 17.21; H82 5.51 6.88 17.06; O83 5.35 7.69 16.49; H84 5.86 7.22 15.47; H85 4.39 7.85 16.40", "the path's end": "Ge34 5.65 8.55 12.67; Ge37 8.47 5.64 12.46; Ge41 4.27 4.09 14.13; Ge42 7.20 7.13 13.90; Ge49 6.05 4.34 15.88; Ge50 9.01 7.95 15.29; Ge52 8.16 3.15 15.34; F80 5.48 3.19 17.10; F81 6.12 5.72 17.00; H82 5.75 7.47 16.70; O83 5.60 8.36 16.34; H84 6.25 6.18 14.68; H85 5.67 8.95 17.10"}, "run_times": ["search for the step's paths with the learned potential PET-MAD and D3(BJ) (85 atoms): 3,734 s on 16 vCPUs (AMD EPYC).", "starts for a second search with the learned potential PET-MAD and D3(BJ) (85 atoms): 343 s on 8 vCPUs (AMD EPYC).", "searches for saddles and their ends with a learned potential, and not DFT (85 atoms): 98 s on one shared H100.", "single points on a second search's paths with the learned potential PET-MAD and D3(BJ) (85 atoms): 78 s on 4 vCPUs (AMD EPYC).", "search for the lowest product with the learned potential PET-MAD and D3(BJ), 2 runs (82 to 85 atoms): 171 to 181 s each on 16 vCPUs (AMD EPYC).", "first guesses at the step's saddles with the learned potential PET-MAD and D3(BJ) (82 atoms): 222 s on 16 vCPUs (AMD EPYC).", "relaxations with a learned potential, and not DFT (82 atoms): 31 s on one shared H100.", "checks of the proposed structures with the learned potential PET-MAD and D3(BJ) (82 atoms): 19 s on 8 vCPUs (AMD EPYC).", "single points of a molecule or a capped cluster in HSE06-D3(BJ), ωB97M-V, r²SCAN+rVV10, in a triple-zeta basis, in PySCF (25 atoms): 265 s on 16 vCPUs (AMD EPYC).", "single points of a molecule or a capped cluster in HSE06-D3(BJ), ωB97M-V, r²SCAN+rVV10, in a triple-zeta basis, in PySCF, 3 runs (2 to 3 atoms): 10 to 15 s each on 8 vCPUs (AMD EPYC).", "single points of a molecule or a capped cluster in HSE06-D3(BJ), ωB97M-V, r²SCAN+rVV10, in a triple-zeta basis, in PySCF, 4 runs (27 to 30 atoms): 293 to 394 s each on 32 vCPUs (AMD EPYC, Intel Xeon)."]}